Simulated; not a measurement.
{"formula": "Ti5As3", "space_group": "Pnma", "property": "electric field gradients and quadrupole couplings", "method": {"name": "r²SCAN", "program": "dft", "known_error": "In our tests on 74 crystals, 83 quadrupole couplings of various elements lay typically 10% from the measured ones, and within 25% four times in five, though small ones can be far off."}, "notes": ["The gradients are for atoms at rest. Vzz is the tensor's principal value of largest size. A coupling is the size of eQVzz/h, for the isotope's tabulated quadrupole moment Q (Stone, IAEA, INDC(NDS)-0833, 2021). A site's number counts its element's sites in the structure's order."], "caution": "Some of these results are doubtful; see the notes after them.", "structure": {"cell": {"a": 9.805, "b": 7.736, "c": 6.737}, "sites": [["Ti", "4c", 0.0018, 0.25, 0.0297], ["Ti", "4c", 0.2311, 0.25, 0.3303], ["Ti", "4c", 0.2904, 0.25, 0.8417], ["Ti", "8d", 0.061, 0.052, 0.699], ["As", "4c", 0.4812, 0.25, 0.0837], ["As", "8d", 0.175, 0.5095, 0.0719]], "relaxed_in": "r²SCAN", "starting_structure": "a calculated one from the Materials Project"}, "values": {"sites": {"Ti1": {"Vzz_1e21_V_per_m2": -4.02, "asymmetry": 0.46, "isotope": "49Ti", "quadrupole_coupling_size_MHz": 24.0, "highest_NQR_line_MHz": 5.04}, "Ti2": {"Vzz_1e21_V_per_m2": -3.45, "asymmetry": 0.53, "isotope": "49Ti", "quadrupole_coupling_size_MHz": 20.6, "highest_NQR_line_MHz": 4.29}, "Ti3": {"Vzz_1e21_V_per_m2": -5.84, "asymmetry": 0.33, "isotope": "49Ti", "quadrupole_coupling_size_MHz": 34.9, "highest_NQR_line_MHz": 7.39}, "Ti4": {"Vzz_1e21_V_per_m2": 3.97, "asymmetry": 0.95, "isotope": "49Ti", "quadrupole_coupling_size_MHz": 23.7, "highest_NQR_line_MHz": 4.59}, "As1": {"Vzz_1e21_V_per_m2": 5.37, "asymmetry": 0.55, "Vzz_axis": "at 82° to its shortest bond (to Ti)", "isotope": "75As", "quadrupole_coupling_size_MHz": 40.4, "highest_NQR_line_MHz": 21.2}, "As2": {"Vzz_1e21_V_per_m2": -3.04, "asymmetry": 0.15, "Vzz_axis": "at 58° to its shortest bond (to Ti)", "isotope": "75As", "quadrupole_coupling_size_MHz": 22.9, "highest_NQR_line_MHz": 11.5}}}, "ground_state": {"method": "r²SCAN", "program": "dft", "energy_above_hull_meV_per_atom": 24, "magnetic_order": "none"}, "notes_on_the_results": {"notes": ["By Löwdin's projections, As1's p orbital along the axis of Vzz holds 1.31 electrons, and the two across it 1.34 each on average; As2's p orbital along the axis of Vzz holds 1.34 electrons, and the two across it 1.32 each on average. These counts move charge from anions to cations, so they compare only between sites with like neighbours, and to about 0.03 electron. In our tests an imbalance of under 0.2 electron followed the gradient poorly.", "At Ti1, Ti2, Ti3 and Ti4, a coarser mesh of k-points may change the gradient by up to a quarter, or by 0.04 × 10²¹ V/m² where it is small.", "Where the asymmetry is near 1, Vzz's sign and axis say little.", "The remaining notes are on the crystal's structure and ground state.", "Learned potentials relaxed some other structures of this formula and put them higher, and DFT didn't calculate them, so one may still be lower."]}, "run_times": {"this_property": ["r²SCAN single point with electric field gradients, 2 runs (32 atoms): 31 s (120 k-points) and 41 s (200 k-points) on 16 vCPUs (AMD EPYC).", "r²SCAN single point (32 atoms, 180 k-points): 54 s on 16 vCPUs (AMD EPYC).", "Together these used 34 vCPU-minutes."]}}